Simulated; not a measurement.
{"property": "formation energy and charge levels of a defect in a 2D semiconductor or insulator", "host": "monolayer PtS₂ (1T)", "formula": "PtS2", "defect": "an interstitial of N inside the layer", "symbol": "N_i", "series": ["Interstitials in monolayer PtS₂, with what is put in changing", "Monolayers with N as an interstitial, with the host changing"], "method": "Plane-wave PAW DFT in our DFT code, on a free-standing monolayer that repeats only in its plane, with no symmetry and no vibrations. r²SCAN+rVV10 made 92 rough relaxations in a cell of 36 sites at one k-point, from different sites, remade bonds, random moves and net spins, and from the lowest neutral shapes among 120 relaxations in a learned potential. The search had no starts from the learned potential PET-MAD. In 3,051 other cases its starts gave a neutral form over 0.1 eV (4% of a typical gap) below the other first starts' in 1.0%, and such a form of another defect in 2.4%. That test covered only neutral states. r²SCAN+rVV10 relaxed the lowest few at each charge in the main cell of 75 sites at Γ, and HSE06, which has no dispersion here, relaxed the lowest few of those, and each charge's shape at the next. r²SCAN+rVV10 also tried HSE06's lowest. rev-vdW-DF2 relaxed only r²SCAN+rVV10's lowest, or failing that HSE06's. Each of these three functionals has its own lattice, which is held. Forces were brought under 0.025 eV/Å. The charges from −2 to +2 were tried. The screened hybrid is a single point on HSE06's structure. It is r²SCAN with a share of exact exchange that follows the sheet's calculated screening, from 7% at short range to 100% at long range. Spin–orbit coupling is only in the values that name it, which are single points with any moment along the normal. Each listed charge's lowest state in the main cell was tested by our DFT code's search for lower electronic states. A charged cell is corrected to a lone defect by our own form of the dielectric-slab correction (after Komsa and others, Phys. Rev. X 4, 031044), with r²SCAN+rVV10's static polarisabilities and the far atoms' potentials.", "lab_check_and_known_error": "This kind missed its lab check for levels, sites and ionisation energies, and passed it for the type of doping. The levels were measured by tunnelling in Mo and W dichalcogenides on substrates, while these sheets are free, and are themselves uncertain by 0.1 to 0.35 eV. With spin–orbit shifts added, HSE06's one-electron levels missed 21 measured depths by 0.30 eV on average (14% of the gap, against a mark of 10%), mostly by being shallower, and ordered 87% of clearly different pairs rightly. Its charge transition levels missed 12 by 0.29 eV (15%), the screened hybrid's by 0.27 (14%), and both ordered only 55% rightly. HSE06 had the measured type of doping in 24 of 26 cases, and the site, shape or spin in 10 of 14, some of them measured on thicker crystals, and two hosts' ionisation energies missed by 3% on average. Before doubtful measurements were set aside those were 25 of 29, 10 of 15 and, for three hosts, 6%. No formation energy was checked against a measurement. In r²SCAN+rVV10, and mostly in Mo and W dichalcogenides, a cell about twice as large moved formation energies and levels by 0.02 eV on average (under 1% of the mean energy or gap), though a shallow carrier's can move by 0.2. In that functional VASP repeated 49 formation energies to 0.02 eV on average (0.7% of their mean size), and 99 levels to under 0.01 eV (0.3% of the gap). In 59 cases from across this kind, a search with three times the starts found an HSE06 state that was over 0.1 eV lower (4% of a typical gap) at 10 of 195 charges, by up to 0.85 eV, though at none in a Mo or W dichalcogenide.", "definitions": "A defect counts as named while its guests stay near their sites and no other atom leaves its own by most of a bond. Other defects of the same atoms, such as swaps, weren't searched in full. Charge transition levels are thermodynamic, between the lowest shapes and spins found at each charge, and include the weakly screened energy of charging a sheet in vacuum. Of the band gaps, only the screened hybrid's and G₀W₀'s have that energy too, so a level just beyond another method's edge (a negative depth) can be inside a free sheet's gap. The screened hybrid's depths can be a few tenths of an eV too large, as its gap is mostly wider than G₀W₀'s and lacks spin–orbit coupling. A substrate or a dielectric would narrow the gap, and make donors and acceptors shallower. A carrier spreads over the cell if its mean weight on the outer half of the atoms is over 60% of that on all. A charge that is only such a carrier isn't counted, and a method that doesn't hold a charge has no value for its levels. A defect that is positive at mid-gap acts as a donor, and one that is negative as an acceptor, while a neutral one may still be a deep trap. There two charges are given where a level lies within 0.1 eV, and a neutral defect's spread carrier counts as given up. The screening length is 2π times the in-plane polarisability. One-electron levels are Kohn–Sham eigenvalues above that method's valence band, aligned by the far atoms with no charge correction. They're among the ten bands on either side of the last filled one, less those that spread over the cell. Without spin or spin–orbit coupling each holds two electrons. HSE06's solid reservoirs have r²SCAN+rVV10's cells, which are scaled to its own minimum unless they hold layers, chains or molecules. In a limit that is rich in one of the host's elements, the monolayer sets the other's, and no further compound is considered. A method in which the monolayer is unstable against its elements has no such limits. Heights count from the bent sheet, and nearest atoms are in Å from the defect's middle, with z along the normal. Moments are Hirshfeld's. A small v is a vacancy.", "notes": ["HSE06 suits metals poorly, so its formation energies that rest on metallic Pt are less sure, though the levels don't rest on that. In HSE06, r²SCAN+rVV10 and rev-vdW-DF2 that metal has a cohesion of about 4.9, 6.1 and 5.9 eV an atom.", "At the charge +2, HSE06 didn't hold a further hole at the defect.", "At the charge -2, r²SCAN+rVV10 didn't hold a further electron at the defect."], "host_values": {"lattice_constants_Å": {"HSE06": [3.525], "r²SCAN+rVV10": [3.524], "rev-vdW-DF2": [3.551]}, "bonds_in_HSE06_Å": {"Pt–S": [2.38]}, "band_gap_eV": {"HSE06": 2.69, "screened hybrid": 3.16, "r²SCAN+rVV10": 2.06, "rev-vdW-DF2": 1.76, "r²SCAN+rVV10 with spin–orbit coupling": 2.02, "G₀W₀ from r²SCAN, on HSE06's structure": 3.03}, "valence_band_from_the_vacuum_eV": {"HSE06": -7.02, "screened hybrid": -7.26, "r²SCAN+rVV10": -6.68, "rev-vdW-DF2": -6.56, "r²SCAN+rVV10 with spin–orbit coupling": -6.6}, "static_screening_length_in_r²SCAN+rVV10_Å": 37.1, "carriers_trapped_by_the_perfect_sheet": {"about": "In the same cells and methods, the sheet with no defect was searched for a pair of holes or of electrons that traps itself, from joined atoms and broken bonds, and in HSE06 for a single carrier, from a few distortions. A positive depth means that they are lower trapped than in the band, and a negative one that the state is metastable. No barrier to trapping was calculated, and none of this was checked against a measurement.", "states": [{"carriers": "an electron", "structure_in_HSE06": "No bond is made or broken. The largest moment is 0.37 μB, on Pt.", "transition": "(0/-1)", "below_the_conduction_band_eV": {"HSE06": -0.29, "screened hybrid": 0.0}}, {"carriers": "a hole", "structure_in_HSE06": "No bond is made or broken. The largest moment is 0.27 μB, on S.", "transition": "(+1/0)", "above_the_valence_band_eV": {"HSE06": -0.38}}]}, "formation_energy_eV_per_formula_unit": {"HSE06": -1.43, "r²SCAN+rVV10": -1.1, "rev-vdW-DF2": -0.99}}, "formation_energy_when_neutral_eV": {"from N₂ gas": {"HSE06": 2.85, "r²SCAN+rVV10": 2.44, "rev-vdW-DF2": 2.37}}, "energy_released_as_the_free_neutral_atom_joins_the_sheet_eV": {"HSE06": 2.05, "r²SCAN+rVV10": 2.35, "rev-vdW-DF2": 2.79}, "charge_with_the_Fermi_level_at_mid_gap": {"HSE06": "0", "screened hybrid": "0", "r²SCAN+rVV10": "0", "rev-vdW-DF2": "0"}, "charges_stable_within_the_gap": {"HSE06": [1, 0, -1], "screened hybrid": [1, 0, -1]}, "charge_transition_levels": [{"transition": "(+1/0)", "caution": "Some of these results are doubtful; see the notes after them.", "from_the_vacuum_eV": {"HSE06": -6.86, "screened hybrid": -6.84, "r²SCAN+rVV10": -6.79, "rev-vdW-DF2": -6.75, "r²SCAN+rVV10 with spin–orbit coupling": -6.78}, "above_the_valence_band_eV": {"HSE06": 0.16, "screened hybrid": 0.42, "r²SCAN+rVV10": -0.11, "rev-vdW-DF2": -0.19, "r²SCAN+rVV10 with spin–orbit coupling": -0.18}, "below_the_conduction_band_eV": {"HSE06": 2.53, "screened hybrid": 2.74, "r²SCAN+rVV10": 2.17, "rev-vdW-DF2": 1.95, "r²SCAN+rVV10 with spin–orbit coupling": 2.2}, "notes_on_the_results": {"caution": ["At the charge +1 the same atoms were 1.1 eV lower as another defect, in r²SCAN+rVV10's rough search, though against the neutral state the counted one then gained most of that in the main cell."]}}, {"transition": "(0/-1)", "from_the_vacuum_eV": {"HSE06": -5.35, "screened hybrid": -5.38, "r²SCAN+rVV10": -5.39, "rev-vdW-DF2": -5.48, "r²SCAN+rVV10 with spin–orbit coupling": -5.37}, "above_the_valence_band_eV": {"HSE06": 1.67, "screened hybrid": 1.88, "r²SCAN+rVV10": 1.29, "rev-vdW-DF2": 1.09, "r²SCAN+rVV10 with spin–orbit coupling": 1.23}, "below_the_conduction_band_eV": {"HSE06": 1.02, "screened hybrid": 1.28, "r²SCAN+rVV10": 0.77, "rev-vdW-DF2": 0.67, "r²SCAN+rVV10 with spin–orbit coupling": 0.79}}], "agreement_of_the_methods": "HSE06, r²SCAN+rVV10 and rev-vdW-DF2 agree on the sign of the formation energy from the elements, and span 0.48 eV, or 17% of the largest. HSE06, screened hybrid, r²SCAN+rVV10 and rev-vdW-DF2 agree on its charge at mid-gap. From the vacuum, the 4 functionals' (+1/0) levels span 0.11 eV, or 4% of HSE06's gap. From the vacuum, the 4 functionals' (0/-1) levels span 0.13 eV, or 5% of HSE06's gap.", "states": [{"charge": 1, "method": "HSE06", "net_spin_μB": 2, "structure": "One S lies 0.77 Å outwards and 0.71 Å sideways from a site of S, with 1 N at 1.55 Å and 1 Pt at 2.36 Å. From it, that site's other neighbours are 2 Pt at 3.20 Å. One N lies 0.07 Å inwards and 0.58 Å sideways from a site of S, with 1 S at 1.55 Å and 2 Pt at 2.13 Å.", "largest_moments_μB": ["S 0.66", "N 0.61", "S 0.17", "Pt 0.10", "S 0.08", "S 0.08"], "Bader_charges_e": ["S +0.92", "N -1.15"], "one_electron_levels_in_the_gap_eV": {"HSE06": ["2.57: up, empty, 57% on S, 39% on Pt", "0.83: down, empty, 73% on S, 16% on Pt, 11% on N", "1.28: down, empty, 42% on S, 35% on N, 24% on Pt", "2.67: down, empty, 59% on S, 39% on Pt"], "r²SCAN+rVV10 with spin–orbit coupling": ["0.23: empty", "0.61: empty", "1.88: empty", "1.96: empty"]}, "charge_correction_eV": 0.84, "nearest_atoms": ["S -0.56 0.32 2.11", "N 0.56 -0.32 1.25", "Pt 1.87 0.91 0.10", "Pt 0.14 -2.07 0.10", "Pt -1.81 1.05 0.24", "S 1.88 -1.08 -1.20", "S -1.67 -0.98 -1.01", "S 0.01 1.93 -1.01", "S 1.90 -3.14 1.26", "S 3.67 -0.08 1.26", "S -3.61 -0.02 1.36", "S -1.79 3.14 1.36", "S 1.83 2.97 1.34", "S -1.66 -3.07 1.34"], "next_states_found": [{"higher_by_eV": {"HSE06": 0.85}, "net_spin_μB": 0, "structure": "One S lies 0.39 Å outwards and 1.08 Å sideways from a site of S, with 1 N at 1.76 Å and 2 Pt at 2.36 and 2.52 Å. From it, that site's other neighbours are 1 Pt at 3.55 Å. One N lies 1.04 Å from the sheet's middle plane, bridging two atoms, with 2 S at 1.71 and 1.76 Å and 2 Pt at 2.12 and 2.17 Å. Of the host's atoms, these have drawn apart: Pt–S from 2.38 to 3.21 Å and Pt–S from 2.38 to 3.27 Å. The sheet bends by 0.2 Å across the cell."}]}, {"charge": 0, "method": "HSE06", "net_spin_μB": 1, "structure": "One S lies 0.77 Å outwards and 0.70 Å sideways from a site of S, with 1 N at 1.61 Å and 1 Pt at 2.37 Å. From it, that site's other neighbours are 2 Pt at 3.20 Å. One N lies 0.22 Å inwards and 0.55 Å sideways from a site of S, with 1 S at 1.61 Å and 2 Pt at 2.06 Å.", "largest_moments_μB": ["N 0.53", "S 0.14", "Pt 0.10", "S 0.09"], "Bader_charges_e": ["S +0.53", "N -1.04"], "one_electron_levels_in_the_gap_eV": {"HSE06": ["0.04: up, filled, 65% on S, 21% on Pt, 14% on N", "0.28: up, filled, 78% on S, 14% on Pt, 8% on N", "0.33: down, filled, 77% on S, 14% on Pt, 9% on N", "1.88: down, empty, 38% on S, 34% on N, 28% on Pt"], "r²SCAN+rVV10 with spin–orbit coupling": ["0.06: filled", "0.22: filled", "0.26: filled", "1.10: empty"]}, "nearest_atoms": ["S -0.54 0.31 2.07", "N 0.54 -0.31 1.06", "Pt 1.86 0.89 0.04", "Pt 0.16 -2.06 0.04", "Pt -1.82 1.05 0.21", "S 1.90 -1.10 -1.27", "S -1.67 -0.97 -1.04", "S 0.01 1.93 -1.04", "S 1.91 -3.12 1.22", "S 3.66 -0.09 1.22", "S -3.60 -0.01 1.33", "S -1.79 3.12 1.33", "S -1.63 -3.05 1.30", "S 1.83 2.93 1.30"]}, {"charge": -1, "method": "HSE06", "net_spin_μB": 0, "structure": "One S lies 0.66 Å outwards and 0.69 Å sideways from a site of S, with 1 N at 1.60 Å and 1 Pt at 2.31 Å. From it, that site's other neighbours are 2 Pt at 3.12 Å. One N lies 0.09 Å inwards and 0.71 Å sideways from a site of S, with 1 S at 1.60 Å and 2 Pt at 2.07 Å.", "Bader_charges_e": ["S +0.55", "N -1.17"], "one_electron_levels_in_the_gap_eV": {"HSE06": ["0.02: filled, 74% on S, 26% on Pt", "0.08: filled, 78% on S, 22% on Pt", "0.74: filled, 48% on S, 29% on N, 23% on Pt", "0.84: filled, 75% on S, 17% on Pt, 8% on N"], "r²SCAN+rVV10 with spin–orbit coupling": ["0.12 (×2): filled", "0.63 (×2): filled", "0.72 (×2): filled"]}, "charge_correction_eV": 0.81, "nearest_atoms": ["S -0.61 0.35 1.96", "N 0.61 -0.35 1.19", "Pt 1.79 0.91 0.05", "Pt 0.11 -2.00 0.05", "Pt -1.90 1.10 0.20", "S 1.83 -1.06 -1.25", "S -1.72 -0.92 -1.02", "S -0.06 1.95 -1.02", "S 3.59 -0.06 1.21", "S 1.85 -3.08 1.21", "S -3.67 0.04 1.31", "S -1.88 3.16 1.31", "S 1.75 2.97 1.30", "S -1.70 -3.00 1.30", "Pt 3.58 -2.07 -0.03"]}], "lowest_neutral_shapes_of_the_search": [{"method": "r²SCAN+rVV10, roughly, in the small cell", "above_the_lowest_eV": 0.0, "net_spin_μB": 1, "structure": "One S lies 0.76 Å outwards and 0.69 Å sideways from a site of S, with 1 N at 1.61 Å and 1 Pt at 2.37 Å. From it, that site's other neighbours are 2 Pt at 3.22 Å. One N lies 0.24 Å inwards and 0.55 Å sideways from a site of S, with 1 S at 1.61 Å and 2 Pt at 2.07 Å."}, {"method": "r²SCAN+rVV10, roughly, in the small cell", "above_the_lowest_eV": 2.49, "net_spin_μB": 1, "structure": "One Pt lies 1.42 Å along the normal and 0.21 Å sideways from a site of Pt, with 1 N at 2.07 Å and 3 S at 2.29 (×2) and 2.36 Å. From it, that site's other neighbours are 3 S at 3.13, 3.22 and 3.80 Å. One N lies 0.65 Å along the normal and 0.37 Å sideways from a site of Pt, with 2 S at 1.74 Å and 1 Pt at 2.07 Å. Around a taken site of Pt, S–S has closed from 3.52 to 2.95 Å."}], "run_times": ["r²SCAN+rVV10 single point in our DFT code (36 atoms): 13 s on 4 vCPUs (AMD EPYC).", "r²SCAN+rVV10 rough relaxations of the search, up to eight in turn, in our DFT code, 20 runs (37 atoms): 27 to 1,142 s each on 4 vCPUs (AMD EPYC 9755).", "relaxations with a learned potential, and not DFT (37 atoms): 6 s on one shared H100.", "r²SCAN+rVV10 single point in our DFT code, 5 runs (75 to 76 atoms): 23 to 121 s each on 16 vCPUs (AMD EPYC, AMD EPYC 9755).", "r²SCAN+rVV10 relaxation in our DFT code, 9 runs (76 atoms): 82 to 342 s each on 16 vCPUs (AMD EPYC 9755).", "HSE06 single point in our DFT code (75 atoms): 15 s on one H200.", "HSE06 relaxation in our DFT code, 7 runs (76 atoms): 13 to 25 s each on one H100.", "HSE06 search for a lower electronic state in our DFT code, 3 runs (76 atoms): 26 to 36 s each on one H100.", "r²SCAN+rVV10 search for a lower electronic state in our DFT code, 3 runs (76 atoms): 207 to 296 s each on 16 vCPUs (AMD EPYC 9755).", "screened hybrid single point in our DFT code (75 atoms): 20 s on one H200.", "screened hybrid single point with a search for a lower electronic state in our DFT code, 3 runs (76 atoms): 30 to 68 s each on one H100.", "rev-vdW-DF2 single point in our DFT code (75 atoms): 38 s on 16 vCPUs (AMD EPYC).", "rev-vdW-DF2 relaxation with a search for a lower electronic state in our DFT code, 3 runs (76 atoms): 79 to 222 s each on 16 vCPUs (AMD EPYC 9755).", "r²SCAN+rVV10 spin–orbit single point in our DFT code (75 atoms): 12 s on one H200.", "r²SCAN+rVV10 spin–orbit single point with a search for a lower electronic state in our DFT code, 3 runs (76 atoms): 21 to 24 s each on one H100."]}